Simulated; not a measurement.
{"formula": "Ag2InGa2", "space_group": "C2/m", "property": "Bader charges", "method": {"name": "r²SCAN, with Bader's analysis of the density", "program": "our DFT code", "known_error": "In our tests on over 100 crystals, our DFT code's and VASP's mean charges of an element differed by 0.01 e in the median, and by about 0.3 e at most, in perchlorates, where our DFT code's match a calculation with all the electrons."}, "notes": ["A Bader charge is not an oxidation state: in a salt it's usually smaller, and in an alloy it also counts how the atoms share the space.", "Our own script averages the atoms' charges, and gives any maximum of the density on a bond between two like atoms of a non-metal or metalloid to those atoms.", "Electrons between the atoms, as in an electride, count as an atom's unless the density has a maximum there."], "caution": "The crystal's structure or ground state is in some doubt; see the notes after the results.", "structure": {"cell": {"a": 5.669, "b": 7.39, "c": 5.079, "beta": 106.44}, "sites": [["Ag", "4g", 0, 0.1964, 0], ["In", "2c", 0, 0, 0.5], ["Ga", "4i", 0.4187, 0, 0.2389]], "relaxed_in": "r²SCAN", "starting_structure": "a calculated one from the Alexandria database"}, "values": {"mean_charges_e": {"Ag": -0.32, "In": 0.41, "Ga": 0.12}, "mean_basin_volumes_Å3": {"Ag": 20.6, "In": 23.9, "Ga": 18.5}}, "ground_state": {"method": "r²SCAN", "program": "our DFT code", "energy_above_hull_meV_per_atom": 92, "magnetic_order": "none"}, "notes_on_the_results": {"notes": ["The remaining notes are on the crystal's structure and ground state.", "Another structure of this formula, one built by analogy with a form of Au₂InGa₂, in space group P6_3/mmc, lies 12 meV per atom below the crystal."]}, "run_times": {"this_property": ["Our DFT code, r²SCAN single point with Bader charges (5 atoms, 864 k-points): 27 s on 4 vCPUs (AMD EPYC)."]}}